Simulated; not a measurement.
{"formula": "Na3LiPu2S6", "space_group": "C2/m", "property": "band gap", "method": {"name": "HSE06, without phonons or spin–orbit coupling", "program": "dft", "known_error": "We have no test on such magnets, and in our tests on four magnetic dioxides of actinides HSE06 missed the measured gap by 0.3 eV on average."}, "notes": ["The least direct gap is taken within one spin.", "HSE06's band edges were sought on its k-mesh, at points where the ground state's bands lie at or near their edges, and where its own levels pointed to a narrower gap. So a place that symmetry doesn't fix is usually taken from those bands, and is only rough.", "Spin–orbit coupling, which is left out, splits a partly filled f shell, and may change this gap markedly.", "Coordinates of k are in the reciprocal axes of the conventional cell.", "The remaining notes are on the crystal's structure and ground state.", "A partly filled 5f shell has several states in r²SCAN, and a calculation can end in one that is up to 0.1 eV per atom above the lowest, with another gap and another ranking of the magnetic orders.", "r²SCAN puts the filled 5f levels of plutonium too high and the empty ones too low, so the real gap may be much wider than r²SCAN's.", "r²SCAN can choose the wrong magnetic order, or give one to a crystal that really has none."], "caution": "The crystal's structure or ground state is in some doubt; see the notes after the results.", "values": {"band_gap_eV": 1.57, "gap_type": "indirect", "valence_top_at": "zone-boundary point k = (0, 1, 0.5)", "conduction_bottom_at": "near k = (0.09, 0.01, 0.22)", "least_direct_gap_eV": 1.74, "least_direct_gap_at": "zone-boundary point k = (0, 1, 0.5)", "band_gap_with_spin_orbit_eV": null}, "structure": {"cell": {"a": 6.832, "b": 11.986, "c": 6.931, "beta": 109.47}, "sites": [["Na", "2a", 0, 0, 0], ["Na", "4g", 0, 0.3385, 0], ["Li", "2d", 0, 0.5, 0.5], ["Pu", "4h", 0, 0.1668, 0.5], ["S", "4i", 0.2305, 0, 0.7258], ["S", "8j", 0.2471, 0.3272, 0.7257]], "relaxed_in": "r²SCAN", "starting_structure": "a calculated one from the Alexandria database"}, "ground_state": {"method": "r²SCAN", "program": "dft", "energy_above_hull_meV_per_atom": 2, "band_gap_eV": 0.54, "band_gap_with_spin_orbit_eV": 0.48, "magnetic_order": "ferromagnetic", "kind_of_order_is_decided_in_this_method": false}, "notes_on_the_results": {"notes": ["Both edges belong to the majority spin.", "HSE06 with spin–orbit coupling isn't set up here for magnets. The change that the coupling makes in r²SCAN would leave a gap of 1.52 eV, but what it does to this partly filled shell there needn't hold in HSE06.", "The remaining notes are on the crystal's structure and ground state.", "The ground state's moments on plutonium are the spins alone, without the orbital moments that spin–orbit coupling brings. The real moments on plutonium, and their order, may be quite different, or they may vanish.", "The magnetic order is undecided, since the lowest states are too close to rank with confidence.", "The gap depends on the order: in r²SCAN and on the same k-points, another state, with opposed spins and no net moment, has a gap that is 0.05 eV wider."]}, "run_times": {"this_property": ["HSE06 single point with band energies, 2 runs (12 atoms, 3×3×3 k-mesh, bands at 7 k-points, spin-polarised): 3.7 to 14 min each on 16 vCPUs.", "PBEsol+U single point, 2 runs (12 atoms, 12 k-points, spin-polarised): 13 s to 2.3 min each on 4 vCPUs (Intel Xeon).", "PBEsol+U search for the lowest filling of the orbitals (12 atoms, 12 k-points, spin-polarised, light settings): 7.2 min on 4 vCPUs (Intel Xeon).", "Together these used 5.5 vCPU-hours."]}}